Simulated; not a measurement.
{"property": "adsorption energy", "adsorbate": "Ti(NMe2)4", "adsorbate_name": "tetrakis(dimethylamido)titanium", "adsorbate_formula": "C8H24N4Ti", "surface": "bare RuAl(110)", "series": ["Adsorption of compounds of Ti on bare RuAl(110), changing the ligands", "Adsorption of the compounds M(NMe2)4 on bare RuAl(110), changing the central atom M", "Adsorption of Ti(NMe2)4 on bare silicides and aluminides, changing the compound"], "definition": "The energy of the slab with one adsorbate, less those of the relaxed clean slab and the free adsorbate, so that a negative one means binding. It has no zero-point, thermal or spin–orbit term.", "method": "Plane-wave PAW DFT, with a dipole correction and Gaussian smearing of 0.2 eV, extrapolated to none. r²SCAN+rVV10 relaxed the slabs at a cutoff of 570 eV with a shifted 2×2 mesh, and their energies are single points with a Γ-centred 3×3 mesh. rev-vdW-DF2 and vdW-DF2 each relaxed the lowest structure and its references again, with no search of its own (so a looser form may be lower in it) and with the slab scaled to its own lattice, at 510 eV (570 for vdW-DF2). The free adsorbate is in a box, at Γ with 0.01 eV of smearing, relaxed from a conformer that the learned potential OrbMol chose. The DFT code's cutoffs are the middle of a smooth edge, and its single points have its search for lower electronic states. The slab's runs have no spin, though r²SCAN+rVV10 would lower the clean one's free energy at this smearing by 0.04 eV by making it magnetic, which is probably an artefact.", "slab": "The slab was cut from the bulk crystal, with 4 atomic layers. The lowest 2 are held at the bulk's places. Its cell has 32 Ru and 32 Al, and one adsorbate on one side, which is 1.00 per nm².", "search": "The learned potential PET-MAD with D3 and another learned potential proposed poses from 240 starts and 48 further moves. DFT took a few steps in 10 trials, and went on to relax 4. The search was for the whole molecule, and didn't look for its reactions, whose products may lie much lower. Starts were put in contact, so a barrier may lie between the gas and a structure here.", "known_errors": "Against 16 measured energies of NH₃ and small organic molecules on Cu, Ag, Au and Pt, r²SCAN+rVV10 failed our check. It missed them by 0.22 eV on average (31% of their mean), always binding too strongly, and changes between like cases by 0.22 eV (42%). The other methods' errors in the energies were 11% in rev-vdW-DF2, 34% in vdW-DF2 and 55% in RPBE (4 cases). None of those adsorbates had Ti. Against the RPA on its own structures, on Cu, Ru, Mo and TiN, r²SCAN+rVV10 bound molecules more strongly by 0.42 eV on average (44%, in 38 cases), and atoms and radicals by 0.45 eV (12%, in 17). rev-vdW-DF2 did so by 21% and 13%. In 70 random cases, two searches that were at least as thorough as this one differed by over 0.05 eV in five (by up to 1.2 eV, or about 50%), and in a sixth only one of them found a minimum with the molecule whole. So a lower structure is missed in a few per cent or more. In 25 cases, 1.3 to 2 times the area moved the energy by 0.02 eV on average (1%), and 0.19 at most. On ten metallic faces two more held layers moved CO's and O's energies by 0.06 eV on average (2%), and by 0.13 at most.", "adsorption_energy_eV": {"r²SCAN+rVV10": -2.91, "rev-vdW-DF2": -2.54, "vdW-DF2": -1.23}, "agreement": "The 3 functionals agree on the sign. They span 1.68 eV, or 58% of r²SCAN+rVV10's value.", "log10_of_the_desorption_rate_per_s": {"about": "Only an estimate, which takes the binding energy for the barrier. Its prefactor of 1e16 per second is assumed, and could be off by two or three powers of ten. Each 0.1 eV of error in the energy is about another, and r²SCAN+rVV10 mostly binds too strongly, so the true rate is probably higher, and may lie outside the range. A reaction may come first.", "150 °C": {"r²SCAN+rVV10": -19, "range_over_the_functionals": [-19, 1]}, "300 °C": {"r²SCAN+rVV10": -10, "range_over_the_functionals": [-10, 5]}}, "in_r²SCAN+rVV10": {"geometry": {"about": "A bond here is a distance within 0.4 Å of the sum of two covalent radii, or 0.3 Å with H.", "binding": "2 of its N are each bonded to 1 Ru of the surface; its Ti is bonded to 1 Al of the surface; 2 of its H are each bonded to 1 Ru of the surface.", "bonds_to_the_surface": {"adsorbate N (which had bonds to 2 C and 1 Ti) to surface Ru": {"ang": [2.18, 2.18], "bond_index_ICOBI": [0.4, 0.4]}, "adsorbate Ti (which had bonds to 4 N) to surface Al": {"ang": [3.01], "bond_index_ICOBI": [0.13]}, "adsorbate H (which had bonds to 1 C) to surface Ru": {"ang": [1.98, 2.06], "bond_index_ICOBI": [0.08, 0.06]}}, "height_of_its_lowest_N_over_the_outermost_Al_and_Ru_ang": 2.38, "its_most_changed_bonds_free_and_adsorbed_ang": {"Ti–N": [[1.913, 2.065], [1.913, 2.054], [1.913, 1.988], [1.913, 1.946]], "C–H": [[1.09, 1.133], [1.101, 1.141], [1.1, 1.085], [1.094, 1.083]], "C–N": [[1.442, 1.469], [1.442, 1.468], [1.447, 1.47], [1.447, 1.468]]}, "largest_move_in_the_slab_but_for_H_ang": {"Ru": 0.27}, "shortest_distance_to_its_periodic_images_ang": 2.89}, "parts_of_the_energy_eV": {"straining_the_slab": 0.47, "straining_the_adsorbate": 1.6, "between_its_periodic_images_without_the_slab": -0.06, "joining_the_two_in_those_shapes": -4.92}, "rVV10's_term_within_the_whole_eV": -1.18, "bader_charges_e": {"net_on_the_adsorbate's_atoms": -0.13, "at_its_closest_bonds_before_and_after": {"adsorbate N (which had bonds to 2 C and 1 Ti)": [-1.22, -1.14], "adsorbate Ti (which had bonds to 4 N)": [2.07, 1.96], "surface Al": [1.72, 1.8], "adsorbate H (which had bonds to 1 C)": [-0.02, -0.04]}}, "dipole_of_the_free_adsorbate_debye": 0.01, "work_function_clean_and_covered_eV": [4.82, 3.38], "d_band_centre_of_the_clean_site_from_the_fermi_level_eV": {"Ru": -0.92}, "other_relaxed_structures": [{"binding": "Its Ti is bonded to 1 Ru of the surface; 2 of its N are each bonded to 1 Ru of the surface; 1 of its H is bonded to 1 Ru of the surface; 1 of its N is bonded to 1 Al of the surface.", "closest_bonds": ["adsorbate Ti (which had bonds to 4 N) to surface Ru, 2.77 Å", "adsorbate N (which had bonds to 2 C and 1 Ti) to surface Ru, 2.19 Å"], "energy_from_the_same_zero_eV": -2.9}], "structure": {"about": "In Å, from the slab's nearest atom, with z along the outward normal.", "cell_ang": [[11.907, 0.0, 0.0], [-5.954, 8.42, 0.0], [0.0, 0.0, 30.0]], "adsorbate": ["Ti -1.48 -3.61 2.67", "C -0.28 -0.79 2.75", "N -1.41 -1.67 2.73", "C -2.62 -0.91 2.93", "H -0.40 0.02 1.94", "H -0.24 -0.19 3.67", "H 0.66 -1.29 2.62", "H -3.48 -1.54 3.12", "H -2.87 -0.28 2.03", "H -2.52 -0.20 3.76", "C 0.36 -6.01 2.88", "N 0.29 -4.62 2.40", "C 1.44 -3.95 3.01", "H 0.39 -6.02 3.98", "H -0.47 -6.61 2.53", "H 1.28 -6.49 2.52", "H 1.47 -2.89 2.77", "H 2.38 -4.39 2.61", "H 1.43 -4.08 4.10", "C -1.35 -2.67 5.59", "N -1.46 -3.77 4.65", "C -1.49 -5.00 5.44", "H -1.33 -1.71 5.08", "H -0.44 -2.76 6.20", "H -2.20 -2.66 6.30", "H -1.54 -5.89 4.82", "H -0.59 -5.08 6.07", "H -2.35 -5.02 6.12", "C -3.35 -5.90 2.92", "N -3.31 -4.53 2.39", "C -4.52 -3.89 2.92", "H -2.45 -6.46 2.65", "H -3.46 -5.88 4.00", "H -4.20 -6.45 2.50", "H -4.62 -2.86 2.59", "H -5.41 -4.43 2.55", "H -4.52 -3.93 4.02"], "nearest_atoms_of_the_slab": ["Ru 0.00 0.00 0.00", "Ru -2.98 -0.01 -0.02", "Ru -3.02 -4.25 0.24", "Ru 0.06 -4.27 0.26", "Al -4.47 -6.36 -0.07", "Al 1.50 -6.37 -0.07", "Ru -5.94 -4.24 0.00", "Ru 2.96 -4.24 -0.01", "Al -1.48 -2.19 0.02", "Al -4.46 -2.12 -0.06", "Al -1.50 -6.31 -0.07", "Al 1.48 -2.13 -0.06", "Al -1.49 2.10 -0.02", "Ru -0.03 -8.46 -0.03", "Ru -2.95 -8.47 -0.03", "Al -7.44 -2.16 0.00"]}}, "as_the_other_functionals_relaxed_it": {"rev-vdW-DF2": {"lattice_longer_by_percent": 0.5, "bond_from_its_N_to_Ru_ang": 2.19}, "vdW-DF2": {"lattice_longer_by_percent": 2.7, "binding": "2 of its N are each bonded to 1 Ru of the surface.", "bond_from_its_N_to_Ru_ang": 2.31}}, "orbital_levels_from_the_vacuum_eV": {"about": "An empty level within 1.2 eV of the vacuum is left out.", "r²SCAN+rVV10": {"free_adsorbate": {"highest_filled": -4.76, "lowest_empty": -1.29}}}, "runs_below": "They are those on the slab with its adsorbate, and any that ran out of memory. The references' had like inputs, and are left out with their warnings. The first steps were stopped after six on purpose, which the DFT code can call a failure.", "run_times": ["run in the DFT code that needed more memory: 79 s on 8 vCPUs (AMD EPYC).", "relaxations with a learned potential, and not DFT (101 atoms): 61 s on one shared H100.", "search for poses with the learned potential PET-MAD-S 1.6.0 and D3 (101 atoms): 1,352 s on 16 vCPUs (AMD EPYC).", "r²SCAN+rVV10 first steps from several poses in the DFT code, 3 runs (101 atoms): 570 to 797 s each on 8 vCPUs (AMD EPYC, Intel Xeon).", "r²SCAN+rVV10 relaxation, 4 runs (101 atoms): 231 to 1,326 s each on 8 vCPUs (AMD EPYC, Intel Xeon).", "r²SCAN+rVV10 single point, 2 runs (101 atoms): 334 to 719 s each on 8 vCPUs (AMD EPYC, Intel Xeon).", "rev-vdW-DF2 relaxation (101 atoms): 1,064 s on 8 vCPUs (Intel Xeon).", "rev-vdW-DF2 single point (101 atoms): 153 s on 8 vCPUs (Intel Xeon).", "vdW-DF2 relaxation (101 atoms): 256 s on 8 vCPUs (AMD EPYC).", "vdW-DF2 single point (101 atoms): 132 s on 8 vCPUs (Intel Xeon)."]}